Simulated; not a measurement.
{"fragment": "Cl", "formula": "Cl", "covered_by": "N(CH3)2*, 4 in the cell, or 3.6 a nm²", "face": "CoSi₂(111)", "about": "Part of a network of reactions for the thermal atomic layer deposition of CoSi2 on itself. The slab was cut from the crystal at rev-vdW-DF2's lattice (a = 5.349 Å), and is 10.7 Å thick, with its lowest 50% of atoms held and Si outermost. In rev-vdW-DF2 it had the lowest surface energy of 18 endings of 9 low-index faces that aren't polar, each in its smallest cell, at chemical potentials midway between those of the film's equilibria with its two neighbouring solids. In rev-vdW-DF2's tests of this slab with Cl, CO and an adatom, a finer k-mesh than the energies' moved an energy of adsorption by up to 0.02 eV (1.6%), a wider cell (where the site was the same) by 0.01 eV (1.2%), and more held layers by 0.09 eV (7.5%), where the percentages are of those energies' mean size.", "method": "Plane-wave PAW DFT in our DFT code. rev-vdW-DF2 made the structures and vibrations, from starts that learned potentials proposed, and r²SCAN+rVV10, optB88-vdW and RPBE are single points on those structures. optB88-vdW is close kin to rev-vdW-DF2, so their agreement shows little. RPBE has no dispersion, so it binds large fragments too weakly, to the slab and to each other. A star marks what is adsorbed. Energies are electronic, with no zero-point energy unless they say so. PET-MAD ran with D3 dispersion. The slab is Co36Si72, with its lowest 54 atoms held, in a cell of 1.12 nm² by 27.5 Å, with a dipole correction. Its k-mesh is 2×2 shifted for structures and 3×3 shifted for energies, which are extrapolated from a Gaussian smearing of 0.2 eV. Each energy had a search for lower electronic states. rev-vdW-DF2's also tested for a magnet, and the other methods have spin only where it found one. In a bond or a structure the slab's atoms are marked (s) and the layer's (l), and z is from the slab's highest atom under the layer alone. Atoms count as bonded within 1.22 times the sum of their covalent radii plus 0.1 Å, and hollows of different stacking aren't told apart. Wavenumbers are with the slab held still, so by the reduced mass the stretch of a bond to one of its atoms is too low, by up to about half where that atom is much the lighter. The layer is held still too, so the stretch of a heavy atom's bond to one of its light atoms can be several times too low. The layer's copies are spectators, and whatever the equation names is added to them. Every structure has that same count, which stay whole on the slab but are arranged anew, and its energy is taken against the layer alone, as its own search arranged it, which needn't be the lowest way. What is added can squeeze the spectators into the rest of a small cell, which can cost more than on a wide face at this coverage. Only a metal atom that is added, bare or in a complex, may bond to spectators, and not if one of its ligands is their like. Any other bond to one counts as another species, and so as another step. Whether such a layer would form, or last at a process's temperature, isn't tested here.", "the_layer_alone_in_rev-vdW-DF2": {"copies_by_their_bonds": {"N to 1 Co and 1 Si": 4}}, "known_errors": ["Against 9 binding energies of H, O and small molecules on Ru, Rh and Ir, derived from measurements, the mean absolute error was 0.33 eV (29% of the mean size) in rev-vdW-DF2, 0.49 (43%) in r²SCAN+rVV10, 0.33 (29%) in optB88-vdW and 0.29 (25%) in RPBE. In rev-vdW-DF2, all of them were too strong. RPBE's error is mostly that of NH₃ and two alkanes, which it binds too weakly or not at all. In rev-vdW-DF2, 7 differences between them of over 0.2 eV (0.61 on average) were 25% off, and 100% had the right sign. So rev-vdW-DF2 missed our pass mark (0.2 eV and 25%, with differences under 50% off and 85% right in sign). Trends between faces are barely tested. No measured case had a halogen, a precursor or a large ligand, or was on Mo or a compound.", "That check is of clean faces. Among spectators only two values were checked, water's binding among O on Ru and CO's barrier to burning among O on Rh (with 0.44 of a layer, against the measured 0.5), and the mean absolute error was 0.18 eV (20% of the mean size) in rev-vdW-DF2, 0.33 (37%) in r²SCAN+rVV10, 0.18 (21%) in optB88-vdW and 0.27 (30%) in RPBE. These are too few for a pass.", "A lower arrangement may exist. A fragment that is no step's reactant has seldom had such a start.", "Of 161 random states and tops on covered faces, a search twice as long from another seed found one lower by over 0.1 eV for 29 (18%), by 1.12 eV at most, and only a higher one for 25. It found one for 1 of the 2 that had none.", "In 14 random cases with no spin in the narrower cells, VASP's r²SCAN+rVV10 gave the saddles' heights over their two ends within 0.008 eV of this program's on average (1.0% of their mean size), and 0.04 eV at worst."], "search": "The learned potential PET-MAD relaxed 65 starts, and then 32 changes to the lowest. Some were set aside, as a spectator broke up (1 start). Another learned potential relaxed the lowest again. DFT relaxed 5 of the proposed structures.", "reaction": "Cl(g) → Cl*", "its_energy_eV": {"covered": {"rev-vdW-DF2": -3.29, "r²SCAN+rVV10": -3.3, "optB88-vdW": -3.31, "RPBE": -2.65, "range": "0.66 eV, 21% of their mean size (0.02 eV without RPBE)", "signs": "agree"}, "clean": {"rev-vdW-DF2": -3.22, "r²SCAN+rVV10": -3.37, "optB88-vdW": -3.16, "RPBE": -2.75}}, "rise_from_the_clean_face_eV": {"rev-vdW-DF2": -0.07, "r²SCAN+rVV10": 0.06, "optB88-vdW": -0.16, "RPBE": 0.09, "range": "0.25 eV, of values near zero (0.22 eV without RPBE)", "signs": "differ"}, "in_rev-vdW-DF2": {"bonded": "Cl to 1 Si", "bonded_on_the_clean_face": "Cl to 1 Co and 1 Si", "bonds_to_the_slab_Å": {"Cl1–Si(s)": [2.21]}, "bader_charge_e": -0.74, "work_function_eV": {"the_layer_alone": 3.21, "with_it": 3.5}, "to_the_nearest_spectators_Å": ["Cl1–H(l) 2.65", "Cl1–H(l) 2.76", "Cl1–H(l) 3.39"], "structure_Å": "Cl1 0.00 0.00 2.13; Si(s) -0.67 0.31 0.05; H(l) -2.51 0.20 2.97; H(l) -1.07 2.50 1.69; H(l) 2.08 -2.65 2.52"}, "run_times": ["a search for a fragment's layers with the learned potential PET-MAD (189 atoms): 5,840 s on 16 vCPUs (AMD EPYC).", "anneals by molecular dynamics, and relaxations with a learned potential, and not DFT (144 atoms): 57 s on one shared H100.", "relaxations with a learned potential, and not DFT, 2 runs (144 to 145 atoms): 1 s each on one shared H100.", "rev-vdW-DF2 relaxation of a slab in our DFT code, 10 runs (144 to 145 atoms): 57 to 846 s each on 16 vCPUs (AMD EPYC, Intel Xeon).", "rev-vdW-DF2 single point on a slab in our DFT code, with a search for lower electronic states, 4 runs (144 to 145 atoms): 56 to 541 s each on 16 vCPUs (AMD EPYC, Intel Xeon).", "a search for a fragment's poses with the learned potential PET-MAD (109 atoms): 85 s on 16 vCPUs (AMD EPYC).", "a search for a fragment's poses among spectators with the learned potential PET-MAD (145 atoms): 430 s on 16 vCPUs (AMD EPYC).", "r²SCAN+rVV10 single point on a slab in our DFT code, with a search for lower electronic states, 2 runs (144 to 145 atoms): 201 to 269 s each on 16 vCPUs (AMD EPYC).", "optB88-vdW single point on a slab in our DFT code, with a search for lower electronic states, 2 runs (144 to 145 atoms): 70 to 81 s each on 16 vCPUs (AMD EPYC).", "RPBE single point on a slab in our DFT code, with a search for lower electronic states, 2 runs (144 to 145 atoms): 48 to 139 s each on 16 vCPUs (AMD EPYC, Intel Xeon).", "rev-vdW-DF2 force constants of an adsorbate by finite differences in our DFT code (145 atoms): 98 s on 16 vCPUs (AMD EPYC)."]}